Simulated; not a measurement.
{"formula": "La8AgIn2", "space_group": "Immm", "property": "Bader charges", "method": {"name": "r²SCAN, with Bader's analysis of the density", "program": "our DFT code", "known_error": "In our tests on over 100 crystals, our DFT code's and VASP's mean charges of an element differed by 0.01 e in the median, and by about 0.3 e at most, in perchlorates, where our DFT code's match a calculation with all the electrons."}, "notes": ["Sites are numbered by element in the order of the structure's list, and are given only where an element's atoms differ by 0.05 e or more.", "A Bader charge is not an oxidation state: in a salt it's usually smaller, and in an alloy it also counts how the atoms share the space.", "Our own script averages the atoms' charges, and gives any maximum of the density on a bond between two like atoms of a non-metal or metalloid to those atoms.", "Electrons between the atoms, as in an electride, count as an atom's unless the density has a maximum there."], "structure": {"cell": {"a": 5.562, "b": 7.388, "c": 17.316}, "sites": [["La", "4g", 0, 0.2815, 0], ["La", "4i", 0, 0, 0.1996], ["La", "8l", 0, 0.2338, 0.3627], ["Ag", "2b", 0, 0.5, 0.5], ["In", "4j", 0.5, 0, 0.3141]], "relaxed_in": "r²SCAN", "starting_structure": "a calculated one from the Alexandria database"}, "values": {"mean_charges_e": {"La": 0.65, "Ag": -1.74, "In": -1.73}, "charges_of_unlike_sites_e": {"La1": 0.68, "La2": 0.53, "La3": 0.7}, "mean_basin_volumes_Å3": {"La": 30.5, "Ag": 35.9, "In": 38.1}}, "ground_state": {"method": "r²SCAN", "program": "our DFT code", "energy_above_hull_meV_per_atom": 57, "magnetic_order": "none"}, "run_times": {"this_property": ["Our DFT code, r²SCAN single point with Bader charges (11 atoms, 240 k-points): 49 s on 4 vCPUs (AMD EPYC)."]}}